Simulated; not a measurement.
{"formula": "La5RhAu2", "space_group": "Pbam", "property": "electric field gradients and quadrupole couplings", "method": {"name": "r²SCAN", "program": "dft", "known_error": "In our tests on 74 crystals, 83 quadrupole couplings of various elements lay typically 10% from the measured ones, and within 25% four times in five, though small ones can be far off."}, "notes": ["The gradients are for atoms at rest. Vzz is the tensor's principal value of largest size. A coupling is the size of eQVzz/h, for the isotope's tabulated quadrupole moment Q (Stone, IAEA, INDC(NDS)-0833, 2021). A site's number counts its element's sites in the structure's order. The gradients are calculated with harder PAW data than usual, which can change the gradients at elements other than Au by about a tenth.", "Spin–orbit coupling is left out, which can move the gradients at and beside Au. In our tests it moved some heavy elements' by next to nothing, and Bi's in Bi₂Se₃ by over half.", "At La1, La2, La3 and Rh, a coarser mesh of k-points may change the gradient by up to a quarter, or by 0.04 × 10²¹ V/m² where it is small."], "caution": "The crystal's structure or ground state is in some doubt; see the notes after the results.", "structure": {"cell": {"a": 9.253, "b": 12.389, "c": 4.173}, "sites": [["La", "2a", 0, 0, 0], ["La", "4g", 0.144, 0.2946, 0], ["La", "4h", 0.1789, 0.5792, 0.5], ["Rh", "2c", 0, 0.5, 0], ["Au", "4h", 0.0746, 0.8226, 0.5]], "relaxed_in": "r²SCAN", "starting_structure": "a calculated one from the Alexandria database"}, "values": {"sites": {"La1": {"Vzz_1e21_V_per_m2": 14.9, "asymmetry": 0.0, "isotope": "139La", "quadrupole_coupling_size_MHz": 74.1, "highest_NQR_line_MHz": 15.9}, "La2": {"Vzz_1e21_V_per_m2": 12.1, "asymmetry": 0.44, "isotope": "139La", "quadrupole_coupling_size_MHz": 60.3, "highest_NQR_line_MHz": 12.7}, "La3": {"Vzz_1e21_V_per_m2": -2.99, "asymmetry": 0.61, "isotope": "139La", "quadrupole_coupling_size_MHz": 14.9, "highest_NQR_line_MHz": 3.07}, "Rh": {"Vzz_1e21_V_per_m2": -4.27, "asymmetry": 0.51}}}, "ground_state": {"method": "r²SCAN", "program": "dft", "energy_above_hull_meV_per_atom": 13, "magnetic_order": "none"}, "notes_on_the_results": {"notes": ["By Löwdin's projections, Au's d orbitals hold 9.56 electrons, and dxy + dx²−y² − (dxz + dyz)/2 − dz² is −0.01, with z along the axis of Vzz. These counts move charge from anions to cations, so they compare only between sites with like neighbours, and to about 0.03 electron. A positive imbalance makes Vzz more positive, but uneven p orbitals, which aren't counted, often outweigh it.", "The remaining notes are on the crystal's structure and ground state.", "The crystal lies 13 meV per atom above another structure of this formula, one built by analogy with a form of La₅RhSb₂, in space group Pnma."]}, "run_times": {"this_property": ["r²SCAN single point with electric field gradients, 2 runs (16 atoms, 800 eV cutoff): 79 s (192 k-points) and 2.2 min (400 k-points) on 16 vCPUs (AMD EPYC).", "r²SCAN single point (16 atoms, 192 k-points): 28 s on 16 vCPUs (AMD EPYC).", "Together these used 64 vCPU-minutes."]}}